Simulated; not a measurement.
{"formula": "La2Pt4Ga3", "space_group": "Cmce", "property": "optical response and colour of a metal", "method": {"name": "r²SCAN", "program": "dft", "known_error": "In our tests on 21 metals, its reflectance near 633 nm missed the measured one by 4 percentage points in the median, but by 19 to 28 in copper, TiN and AuAl₂, and in an earlier test by 38 in VN."}, "notes": ["The spectrum is that of independent particles, without local fields or spin–orbit coupling. The free electrons' damping isn't calculated, but taken as 0.1 eV. The transitions between bands are smeared by 0.1 eV, and their lifetimes, which would smooth peaks and dips, are left out.", "A reflectance is a flat surface's at normal incidence, and the colour is that of its mirror reflection in daylight. They and ε are means over polarisations. The film is free-standing and has that mean ε, and the sunlight is AM1.5G. The sphere is far smaller than the wavelength, and a value for a range is a mean over photon energy.", "r²SCAN misplaces the f levels of La, so the transitions from or to them are unreliable.", "The lowest plasmon is taken as the first energy at which ε₁ rises through zero with an ε₂ under 2, or under 5 if that zero is sharp. The strongest peak of energy loss can lie far higher. Over 8 eV ε₁ often grazes zero, so the plasmon can be many eV wide, and another zero could have counted. Its energy hasn't been tested against measurement."], "structure": {"cell": {"a": 5.748, "b": 15.858, "c": 7.549}, "sites": [["La", "8f", 0, 0.1085, 0.4098], ["Pt", "8e", 0.25, 0.4369, 0.25], ["Pt", "8f", 0, 0.1831, 0.0231], ["Ga", "4a", 0, 0, 0], ["Ga", "8e", 0.25, 0.2714, 0.25]], "relaxed_in": "r²SCAN", "starting_structure": "a calculated one from the Alexandria database"}, "values": {"unscreened_plasma_energy_of_free_electrons_eV": 2.89, "least_unscreened_plasma_energy_over_polarisations_eV": 2.53, "polarisation_of_plasmon_and_onset": "along c", "lowest_plasmon_eV": 13.74, "interband_onset_eV": null, "reflectance_percent": {"450 nm": 46, "550 nm": 48, "633 nm": 52, "650 nm": 53}, "permittivity_at_633_nm": {"ε1": -0.98, "ε2": 16}, "interband_ε2": {"0.5 eV": 81, "0.75 eV": 57, "1 eV": 43, "1.25 eV": 31, "1.5 eV": 23, "2 eV": 16, "3 eV": 14, "5 eV": 8.7}, "plasmonic_quality_−ε1/ε2_at_633_nm": 0.06, "colour_CIELAB": {"L*": 75, "a*": 1, "b*": 3, "C*": 4}, "sunlight_absorbed_by_an_opaque_piece_percent": 42, "daylight_through_a_10_nm_film_percent": 29, "width_of_hyperbolic_range_eV": 0.0, "absorption_of_a_small_sphere_in_water_um2_per_um3": {"400 to 700 nm": 16, "700 to 1350 nm": 5.4}, "mean_interband_ε2_from_800_to_2500_nm": 44}, "ground_state": {"method": "r²SCAN", "program": "dft", "energy_above_hull_meV_per_atom": 46, "magnetic_order": "none"}, "notes_on_the_results": {"notes": ["The free electrons' plasma energy is 2.89 eV (2.9 along a, 2.5 along b and 3.2 along c). The plasmon is given for light polarised along c, where the crystal conducts best. That polarisation's ε₁ first rises through zero at 0.68 eV, but with an ε₂ of 63 that is too damped to count as a plasmon. The lowest zero that is sharp, or has little loss, is the plasmon at 13.74 eV.", "For light polarised along c, the ε₂ of the transitions between bands is already over 1 at 0.3 eV, the lowest energy that is looked at, so no onset is given. A clear window, in which it stays under 1 just above the plasmon, is looked for only where the plasmon lies under 5 eV.", "At 633 nm, by axis, ε is 1.8 + 18i along a, −0.63 + 15i along b and −4.1 + 17i along c. Depending on the polarisation, it reflects 50% along a, 50% along b and 56% along c, a contrast of 6 points.", "The absorption of a small sphere of it in water has no strong, clear peak between 0.5 and 5 eV, but rises to 55 μm² per μm³ by 5 eV. The sphere's plasmon needs ε₁ near −3.5 and a small ε₂.", "From 3.48 eV to 5.16 eV, ε₁ is negative for one polarisation and positive for another, and that is the widest of several such stretches. But to count as hyperbolic it has to be larger in size than ε₂ in both, and no such range is 0.05 eV wide. Within that stretch it comes nearest at 4.04 eV, where ε is −1.7 + 9.4i along a, 1.7 + 9.8i along b and −0.08 + 13i along c."]}, "run_times": {"this_property": ["r²SCAN single point with independent-particle optics (18 atoms, 200 k-points, 100-point k-mesh for the optics, 323 bands, k·p interpolation between the k-points): 80 s on 16 vCPUs (Intel Xeon)."]}}